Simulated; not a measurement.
{"formula": "SnO2", "space_group": "P4_2/mnm", "property": "point defect", "of": {"defect": "P on O's site"}, "method": {"name": "HSE06 supercell at one k-point, with the atoms relaxed from where r²SCAN left them after a search in PBEsol, and corrected for its size, with r²SCAN's changes of energy in a larger supercell of 144 atoms", "program": "VASP 6.6.1, with our DFT code for the band gap and the permittivities, and pydefect 0.10.1 for the correction", "known_error": "This sort of defect wasn't checked systematically, but donors' levels deeper than 0.1 eV were 0.3 eV from measured ones on average, and anion vacancies' 0.5 eV; those tests had no larger supercell and no relaxation in the hybrid. This method failed a later check on impurities of many sorts, though it would have passed without the cases in Ge. It missed 11 of 52 measured levels, and we allowed at most a fifth. With each missed one put at a band edge, it was off by 17% of the gap on average, and a guess of mid-gap by 24%. That leaves out 54 more, which it hadn't settled or hadn't been run for. Of the 33 in hosts other than Ge it missed 2, and was off by 9%, against that guess's 24%."}, "notes": ["Charges from +3 to −1 were calculated, in a supercell of 72 atoms whose images lie 9.5 Å apart. There, at one mean-value k-point, away from Γ, VASP relaxed 22 defect structures with PBEsol, and then, with r²SCAN, the best at each charge that the defect held. A relaxation stops, often at its first step in the second functional, once it is predicted to gain under 4 meV more in the first or 8 meV in the second, and that gain is counted. One that runs out of steps may have up to 50 meV left. The size correction (after Kumagai and Oba) uses a static permittivity of 9.6 to 11.9 by axis.", "The remaining notes are on the crystal's structure and ground state.", "The gap of an oxide of Zn, Cd, In or tetravalent Sn in r²SCAN is often half the real one."], "caution": "Some of these results are doubtful; see the notes after them.", "structure": {"cell": {"a": 4.76, "c": 3.201}, "sites": [["Sn", "2a", 0, 0, 0], ["O", "4f", 0.3059, 0.3059, 0]], "relaxed_in": "r²SCAN", "starting_structure": "a measured one from the Crystallography Open Database"}, "values": {"host_band_gap_eV": 2.84, "stable_charges": [3, 1, 0], "further_charges_may_be_stable": true, "transition_levels": [{"charges": "+3/+1", "above_valence_band_eV": 2.25, "below_conduction_band_eV": 0.59}, {"charges": "+1/0", "above_valence_band_eV": 2.81, "below_conduction_band_eV": 0.03, "kind": "shallow donor"}]}, "ground_state": {"method": "r²SCAN", "program": "our DFT code", "energy_above_hull_meV_per_atom": 0, "magnetic_order": "none"}, "notes_on_the_results": {"notes": ["VASP then relaxed the perfect cell and five of the defect's structures in HSE06, on the same lattice. The perfect cell's atoms hardly moved. The valence-band top is the perfect cell's highest level, moved by r²SCAN's step from its k-point to the true top, and the gap of 2.8 eV is HSE06's by our DFT code. These values leave out spin–orbit coupling, which hardly changes the ground state's gap.", "With r²SCAN, VASP also relaxed the states that are stable or nearly so in a larger supercell, of 144 atoms whose images lie 13.5 Å apart, and corrected them likewise. That changed their energies by −0.11 eV at +3, −0.06 eV at +2, −0.06 eV at +1, −0.07 eV at 0 and +0.01 eV at −1. HSE06 wasn't run in that cell, and its energies at those charges are given the same changes.", "As the Fermi level rises through the gap, the defect's charge goes from +3 to +1, then 0. (+3/+1) lies 2.25 eV above the valence-band top and 0.59 eV below the conduction-band bottom. It takes more than one electron at once (negative U), and there the charge +2 lies 0.37 eV higher by a hydrogen-like estimate. (+1/0) is shallow: no deeper state of its electron was found, and a hydrogen-like model with a calculated band mass of 0.22 free-electron masses binds it by roughly 0.025 eV. No negative state was found to be stable in the gap (though the crossing (+1/−1) lies only 0.04 eV inside the conduction band).", "Counting from the valence-band top, the study from r²SCAN's energies, in the same gap, has (+3/+1) at 2.18 eV; (+1/0) at 2.69 eV.", "At a charge of +1, it has 1 O at 1.70 Å, where O had 3 Sn at 2.06 Å (of which 3 Sn are now 2.35 to 2.47 Å away), and lies 0.9 Å off the site, and one O atom has moved 0.8 Å towards the defect's site. At a charge of +3, it has 2 O at 1.63 Å, where O had 3 Sn at 2.06 Å (of which 3 Sn are now 2.39 to 3.46 Å away), and lies 1.5 Å off the site.", "At a charge of −1 it can rearrange, but the best such structure that was found misses being stable by 0.10 eV where it comes nearest: it has 3 Sn at 2.32 to 2.34 Å and 2 O at 2.78 Å, where O had 3 Sn at 2.06 Å and 2 O at 2.92 Å, and lies 0.7 Å off the site.", "The defect's own relaxation in HSE06 gained 0.03 eV at +3, 0.06 eV at +2, 0.05 eV at +1, 0.03 eV at 0 and 0.02 eV at −1.", "No charge more positive than +3 was calculated, though it may reach one, so a level may be missing. Only the nearest neighbours are listed, so longer bonds may be left out.", "A shallow level's depth isn't the hybrid's own, since the model takes its mass and permittivity from the study in r²SCAN. HSE06 often makes so wide a gap too narrow, by a few tenths of an eV or, in the widest, by over 2 eV, so levels may lie further from one edge or both than is given, and one just inside the true gap may be missed.", "The functionals r²SCAN, HSE06 and DD-RSH-CAM agree that this defect can turn positive (a donor level), but not on whether it can also turn negative (an acceptor level): in r²SCAN and HSE06 it is stable at a charge of +3, +1 and 0; in DD-RSH-CAM at +3, +1, 0 and −1. A level counts here however deep it is, and needn't dope the crystal. Further charges may be stable in each. Of the levels that can be compared, (+1/0) differs most: r²SCAN, HSE06 and DD-RSH-CAM put it 95%, 99% and 90% of the way up their gaps, and differ by 9% of the gap. In HSE06 it is taken as shallow, with a hydrogen-like model's depth. These results aren't independent: each hybrid starts from r²SCAN's structures and spins and tries no other charge, and r²SCAN takes HSE06's band edges."]}, "run_times": {"this_property": ["Our DFT code, r²SCAN single point (6 atoms, 175 k-points): 2 s on 4 vCPUs (AMD EPYC).", "Our DFT code, HSE06 single point (6 atoms, 175 k-points): 9 s on 16 vCPUs (AMD EPYC).", "Our DFT code, r²SCAN single point with band energies (6 atoms, 250 k-points, bands at 4 k-points): 5 s on 4 vCPUs (AMD EPYC).", "Our DFT code, r²SCAN DFPT Γ-point phonons, permittivity and Born charges with their ground state (6 atoms, 192 k-points, further k-points of its own for the field's response): 4 s on one H100 GPU.", "pydefect, finite-size charge corrections, 30 runs: 2 to 3 s each on 4 vCPUs (AMD EPYC), summing to 72 s.", "Its runs, timed or not, include those on the perfect crystal, and the semilocal search for the defect's structures."]}}